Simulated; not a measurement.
{"series": "Knocking atoms off bare ZrN(100), along the normal", "what_changes": "the kicked atoms", "about": "These values are gathered from the members' own records, and the series may have further members that aren't given here. A pair of members is compared in the methods that have both. The methods disagree on it if two put it in opposite orders, each by more than any stated margin, and it's otherwise too close to tell if one is within that margin. Signs are counted likewise. A percentage is null where the mean size is within the margin. Agreement between methods doesn't show that they're right.", "quantities": [{"quantity": "the least kick that takes it off, in eV", "methods_and_checks": ["Molecular dynamics in r²SCAN in VASP, on few k-points, with each threshold found to within 3%. Where surfaces are compared, each has one site, chosen for its few bonds to the host, and beside a foreign atom if any is. It needn't be the easiest site. A group's atoms all get the same velocity, and the threshold for a recoil of just one of them could be quite different. A sample was searched again in other functionals. Three thresholds in r²SCAN were checked against electron-beam damage. A threshold's largest part is the energy to free an atom, which was checked by 24 elements' cohesive energies, without zero-point or spin–orbit terms. In r²SCAN those are a mean of 0.36 eV (6%) off, and the differences between elements 0.51 eV (25%), of which 94% have the right sign. The three thresholds meet the marks that were set beforehand, and those differences miss theirs, of 20%. Neither check has a surface of this sort, so it's unchecked."], "members": [{"member": "N from atom 56, with 5 bonds to Zr", "r²SCAN": 9.03}, {"member": "Zr from atom 48, with 5 bonds to N", "r²SCAN": 9.86, "PBEsol": 11.7, "RPBE": 9.9}]}, {"quantity": "the frozen removal energy, in eV", "methods_and_checks": ["In VASP, on few k-points. The energy to take the kicked atoms far away with every atom frozen, theirs and the slab's, as single points on the r²SCAN structure. The slab and the free atoms are each neutral, and each the lowest that a few starting spins led to. The other methods start from r²SCAN's electronic states, and only rVV10 has long-range dispersion. Nothing relaxes, so it's more than a desorption energy. It can't be measured."], "members": [{"member": "N from atom 56, with 5 bonds to Zr", "r²SCAN": 8.38, "r²SCAN+rVV10": 8.5, "PBEsol": 9.02, "RPBE": 7.99}, {"member": "Zr from atom 48, with 5 bonds to N", "r²SCAN": 9.71, "r²SCAN+rVV10": 10.12, "PBEsol": 11.31, "RPBE": 9.18}], "agreement": {"margin": 0.1, "all methods": {"on_each_member's_sign": {"agree": 2, "disagree": 0}, "on_each_pair's_order": {"agree": 1, "disagree": 0}}, "r²SCAN+rVV10 against r²SCAN": {"on_each_member's_sign": {"agree": 2, "disagree": 0}, "on_each_pair's_order": {"agree": 1, "disagree": 0}, "mean_difference": 0.265, "mean_absolute_difference_as_percent_of_the_mean_size": 2.9, "mean_absolute_difference_in_changes_between_members_as_percent_of_their_mean_size": 21.8}, "PBEsol against r²SCAN": {"on_each_member's_sign": {"agree": 2, "disagree": 0}, "on_each_pair's_order": {"agree": 1, "disagree": 0}, "mean_difference": 1.12, "mean_absolute_difference_as_percent_of_the_mean_size": 12.4, "mean_absolute_difference_in_changes_between_members_as_percent_of_their_mean_size": 72.2}, "RPBE against r²SCAN": {"on_each_member's_sign": {"agree": 2, "disagree": 0}, "on_each_pair's_order": {"agree": 1, "disagree": 0}, "mean_difference": -0.46, "mean_absolute_difference_as_percent_of_the_mean_size": 5.1, "mean_absolute_difference_in_changes_between_members_as_percent_of_their_mean_size": 10.5}}}]}